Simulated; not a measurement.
{"formula": "KSrTaS4", "space_group": "P2_1/m", "property": "band gap", "method": {"name": "HSE06, without phonons or spin–orbit coupling, but for the values that name the coupling", "program": "dft", "known_error": "In our tests on 150 semiconductors to which it gave 1 to 4 eV, HSE06 missed the measured gap by 0.3 eV on average, and was up to about 1 eV too narrow in ionic ones."}, "notes": ["The change that spin–orbit coupling makes to the gap is from HSE06 made self-consistent with it.", "Coordinates of k are in the reciprocal axes of the conventional cell."], "values": {"band_gap_eV": 3.39, "gap_type": "direct", "valence_top_at": "Γ", "conduction_bottom_at": "Γ", "least_direct_gap_eV": 3.39, "band_gap_with_spin_orbit_eV": 3.39, "least_direct_gap_with_spin_orbit_eV": 3.39}, "structure": {"cell": {"a": 6.968, "b": 6.84, "c": 8.629, "beta": 107.63}, "sites": [["K", "2e", 0.2228, 0.25, 0.4331], ["Sr", "2e", 0.2708, 0.25, 0.9463], ["Ta", "2e", 0.7162, 0.25, 0.8072], ["S", "2e", 0.9049, 0.25, 0.0721], ["S", "2e", 0.9152, 0.25, 0.6425], ["S", "4f", 0.4983, 0.008, 0.2384]], "relaxed_in": "r²SCAN+rVV10", "starting_structure": "a calculated one from the Alexandria database"}, "ground_state": {"method": "r²SCAN+rVV10", "program": "dft", "energy_above_hull_meV_per_atom": 0, "band_gap_eV": 2.77, "band_gap_with_spin_orbit_eV": 2.77, "magnetic_order": "none"}, "notes_on_the_results": {"notes": ["The valence bands are as high at a point near k = (0.2, 0, 0), to within 0.01 eV."]}, "run_times": {"this_property": ["HSE06 single point with band energies, 2 runs (14 atoms): 10 s (12 k-points, bands at 1 k-point) and 22 s (24 k-points, bands at 6 k-points) on 16 vCPUs (Intel Xeon).", "HSE06+SOC single point with band energies (14 atoms, 12 k-points, bands at 1 k-point): 1.7 min on 16 vCPUs (Intel Xeon).", "Together these used 36 vCPU-minutes."]}}